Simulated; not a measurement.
{"formula": "KAg2FeV2O8", "space_group": "P-3", "property": "band gap and magnetic moments under pressure", "method": {"name": "r²SCAN+U (U = 2.5 eV on Fe and 1 eV on V), from cells of slightly less and more volume with the shape and atoms relaxed, at 0 K", "program": "dft", "known_error": "In our tests of r²SCAN on nine mostly stiff crystals without moments, the gap's dE/d ln V was on average 1.0 eV from the measured one and its dE/dP 7 meV per GPa, though a soft crystal's error per GPa can be many times that, and those tests say nothing of a magnet's slopes."}, "notes": ["The remaining notes are on the crystal's structure and ground state.", "In our tests on oxides, the gap in r²SCAN with a U missed measured ones by 0.5 eV on average, and was about as often too wide as too narrow.", "r²SCAN+U can choose the wrong magnetic order, or give one to a crystal that really has none."], "caution": "Some of these results are doubtful; see the notes after them.", "structure": {"cell": {"a": 5.471, "c": 7.291}, "sites": [["K", "1a", 0, 0, 0], ["Ag", "2d", "1/3", "2/3", 0.2806], ["Fe", "1b", 0, 0, 0.5], ["V", "2d", "1/3", "2/3", 0.7365], ["O", "2d", "1/3", "2/3", 0.9629], ["O", "6g", 0.0824, 0.3308, 0.6614]], "relaxed_in": "r²SCAN+U (U = 2.5 eV on Fe and 1 eV on V)", "starting_structure": "a calculated one from the Materials Project"}, "values": {"gap_slope_with_pressure_meV_per_GPa": -11.2, "gap_slope_with_log_volume_eV": 0.96, "least_direct_gap_slope_with_log_volume_eV": 0.86, "log_moment_slope_with_log_volume": 0.03, "hydrostatic_bulk_modulus_GPa": 85.6}, "ground_state": {"method": "r²SCAN+U", "program": "dft", "energy_above_hull_meV_per_atom": 0, "band_gap_eV": 2.11, "magnetic_order": "antiferromagnetic"}, "notes_on_the_results": {"notes": ["With 2% less and more volume (steps of 0.02 in ln V), and the shape and atoms relaxed, in the same magnetic order, the pressure changes by +1.76 and −1.66 GPa, which is a bulk modulus of 85.6 GPa. Each 1% of volume changes a by 0.16% and c by 0.68%.", "The r²SCAN+U gap changes by −21 meV when squeezed and by +18 meV when stretched, so dE/d ln V is 0.96 eV and dE/dP is −11.2 meV per GPa.", "The least direct gap changes by −17 meV when squeezed and by +17 meV when stretched, so its dE/d ln V is 0.86 eV and its dE/dP is −10.1 meV per GPa.", "The integral of the spin density's size, which is 0.35 μB per atom, changes by −0.06% when squeezed and by +0.07% when stretched, so d ln m/d ln V is 0.03.", "A slope of under 1 eV in the volume is within the method's error, so even its sign is unsure."]}, "run_times": {"this_property": ["r²SCAN+U relaxation in a fixed cell, 9 runs (28 atoms, 96 k-points, spin-polarised): from 60 s (4 steps) to 85 s (5 steps) on 16 vCPUs (AMD EPYC), summing to 11 min.", "r²SCAN+U single point with band energies, 3 runs (28 atoms, 96 k-points, spin-polarised): from 24 s (bands at 37 k-points) to 50 s (bands at 75 k-points) on 16 vCPUs (AMD EPYC), summing to 1.8 min.", "Together these used 3.4 vCPU-hours."]}}